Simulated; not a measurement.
{"formula": "C12H26Cl2N2O2", "space_group": "P-1", "property": "lattice thermal conductivity", "of": {"temperature_K": 300}, "method": {"name": "the phonons' Boltzmann equation with three-phonon, four-phonon and isotope scattering, and wave-like tunnelling between branches, on forces from r²SCAN+rVV10", "program": "The DFT code, phono3py 4.13 and FourPhonon 1.3, with our own scripts for the force constants", "known_error": "In our tests near 300 K, some in PBEsol, crystals that were too anharmonic for this method or had imaginary modes came out at 0.3 to 4 times the measured value."}, "notes": ["An element's sites are numbered in the order in which the structure lists them.", "Wavevectors q are in the reciprocal axes of the conventional cell.", "The remaining notes are on the crystal's structure and ground state.", "In a crystal of molecules, the gap in r²SCAN+rVV10 was typically 35 to 45% narrower than by G₀W₀ in our tests."], "caution": "Some of these results are doubtful; see the notes after them.", "structure": {"cell": {"a": 5.702, "b": 7.066, "c": 9.888, "alpha": 104.45, "beta": 95.24, "gamma": 110.03}, "sites": [["C", "2i", 0.0167, 0.035, 0.4338], ["C", "2i", 0.1286, 0.8956, 0.8467], ["C", "2i", 0.1198, 0.7544, 0.7009], ["C", "2i", 0.1654, 0.7666, 0.946], ["C", "2i", 0.2954, 0.6224, 0.8693], ["C", "2i", 0.3268, 0.6707, 0.7276], ["H", "2i", 0.0194, 0.3307, 0.0385], ["H", "2i", -0.0225, 0.9, 0.3405], ["H", "2i", 0.0633, 0.3782, 0.3394], ["H", "2i", 0.0424, 0.0688, 0.1464], ["H", "2i", 0.1674, 0.7617, 0.4955], ["H", "2i", 0.1726, 0.4564, 0.8456], ["H", "2i", 0.2088, 0.1491, 0.4454], ["H", "2i", 0.291, 0.0457, 0.8709], ["H", "2i", 0.2754, 0.8677, 0.0511], ["H", "2i", 0.3475, 0.9865, 0.6225], ["H", "2i", 0.422, 0.4381, 0.6327], ["H", "2i", 0.4773, 0.6466, 0.9314], ["H", "2i", 0.5127, 0.7993, 0.741], ["O", "2i", 0.2966, 0.4975, 0.6096], ["N", "2i", 0.1662, 0.8646, 0.5902], ["Cl", "2i", 0.3596, 0.7269, 0.3004]], "relaxed_in": "r²SCAN+rVV10", "starting_structure": "a measured one from the Crystallography Open Database"}, "values": {"conductivity_W_per_m_K": null}, "ground_state": {"method": "r²SCAN+rVV10", "program": "dft", "energy_above_hull_meV_per_atom": 115, "magnetic_order": "none"}, "notes_on_the_results": {"notes": ["The conductivity isn't settled, since the calculation gives its phonons a mean width of 51.5% of their frequencies, counting none as over 100%, which is too wide for the method, whose limit is 8%. That width may be the method's error, since the crystal has stiff bonds, with phonons up to 3430 cm⁻¹, and where such bonds swing, as in a molecular ion, this method can overstate four-phonon scattering. Without four-phonon scattering, whose calculated rates are unsure once they are so high, the mean width would be 6.4%. The fitted force constants give no imaginary phonon.", "The mesh of phonons is too coarse for it. Much of the heat would pass by tunnelling between modes, which this method overestimates in a crystal of weakly bound layers, chains or molecules. The solution itself came to 4.63 W/(m K), as a mean over directions. That and the figures below may be far off, and count as no values. In our tests, crystals that were too anharmonic mostly came out at 0.4 to 0.9 times their measured conductivities, but CuI at 4 times. The force constants were fitted to the forces in 142 randomly displaced supercells, with Born charges found by perturbation theory with r²SCAN.", "By direction, the solution came to 5.18 W/(m K) along a, 3.94 along b and 3.00 along c, and its principal values are 2.86, 3.50 and 7.52. The lowest lies 26° from c. The lowest isn't settled, since much of it is tunnelling between modes, which this method overestimates across weakly bound layers or chains. The middle principal value, 3.50, may be too high, since 98% of it is tunnelling between modes, which this method overestimates across weakly bound chains or molecules.", "The heat capacity is 1.59 MJ/(m³ K). In displacements as large as classical thermal motion's, the cubic forces are 12% of the harmonic ones. The strongest bonds set that figure, which says little of a loosely held atom. Over all the modes, most of which carry little heat, the phonons' widths are on average 51.5% of their frequencies, and would be 6.4% without four-phonon scattering. Four-phonon collisions make 55% of the scattering of those that carry the heat.", "Half of the heat is carried by phonons below 32 cm⁻¹, and nine tenths below 257, in a spectrum that reaches 3430 and whose widest gap runs from 1594 to 2887. Half is carried by free paths of over 1.1 nm, in modes that hold 0.28% of the heat capacity. Half is carried by phonons that are faster than 2.3 km/s, and half by those that live longer than 0.89 ps. These medians follow whichever modes still carry the heat, so more scattering can raise them.", "By frequency, in steps of 50 cm⁻¹ from zero, the shares of the heat are 67, 14, 3, 3, 2, 2 and 4%, with 5% above 350. By branch, counted from the lowest at each wavevector, the first 6 carry 8, 57, 5, 3, 2 and 1%, and the other 126 together 24%.", "These are the 8 modes with the largest shares of the heat on this mesh of 105 wavevectors, each with its number of equivalent wavevectors, its frequency, speed and lifetime, and their joint share: branch 2 at q = (1/7, 0, 0), ×2, 23 cm⁻¹, 3.2 km/s, 3.4 ps, 32.0%; branch 2 at q = (0, 1/5, 0), ×2, 27 cm⁻¹, 2.8 km/s, 1.4 ps, 11.1%; branch 2 at q = (2/7, 0, −1/3), ×2, 49 cm⁻¹, 1.9 km/s, 1.3 ps, 4.1%; branch 3 at q = (1/7, 0, 0), ×2, 32 cm⁻¹, 3.3 km/s, 0.23 ps, 2.4%; branch 2 at q = (1/7, −1/5, 0), ×2, 26 cm⁻¹, 3.0 km/s, 0.24 ps, 2.3%; branch 2 at q = (1/7, 0, −1/3), ×2, 38 cm⁻¹, 2.2 km/s, 0.29 ps, 1.8%; branch 2 at q = (2/7, −2/5, 0), ×2, 43 cm⁻¹, 1.6 km/s, 0.87 ps, 1.7%; branch 1 at q = (1/7, 1/5, −1/3), ×2, 31 cm⁻¹, 1.7 km/s, 0.60 ps, 1.7%. The modes nearest Γ also stand for the longer waves that the mesh misses, so their shares, and those of the lowest frequencies, depend on the mesh. The four-phonon rates are sampled at random, so the lifetime and share of a mode that is scattered mostly that way can be far off.", "It would be 5% higher without four-phonon scattering, the same with one isotope of each element, and the same by relaxation times. Tunnelling between modes gives 99% of it, or 4.6 W/(m K), which is left out of the shares of the heat above. In grains of 100 nm, whose walls scatter every phonon, it is 4.63 W/(m K), or 100% as much. That includes 4.6 W/(m K) of tunnelling, which was calculated again with the walls' scattering added to the modes' widths. Of the heat in those grains, tunnelling aside, half is carried below 33 cm⁻¹ and nine tenths below 274, and the lowest three branches carry 68%. Tunnelling isn't calculated again for the mean values without four-phonon scattering and with one isotope of each element, but is held at 4.6 W/(m K).", "By the fitted force constants, the lowest optical mode at Γ is 60 cm⁻¹, with 47% of its kinetic energy on C (18% on C4 and 14% on C5), 20% on O, 16% on Cl and 14% on H; and the lowest mode of the waves that double the cell, at q = (0, 0, 1/2), is 29 cm⁻¹, with 39% of its kinetic energy on C (12% on C1), 30% on Cl, 12% on N and 10% on O. Under 40 cm⁻¹ the fit can be off by tens of cm⁻¹, and can hide a weak instability. A mode can be low because its atoms are heavy, so these shares needn't show which atom is held most loosely.", "At 300 K its phonons are strongly damped. Heat then also shifts their frequencies, which is left out, and can change the value by a third or more. The widths and the four-phonon share may be too high, and the conductivity too low, since the crystal has stiff bonds, with phonons up to 3430 cm⁻¹, and where such bonds swing, as in a molecular ion, this method can overstate four-phonon scattering. Hydrogen's zero-point motion is large, and its effect on the force constants is left out. In our test, r²SCAN gave LiH 1.5 times its measured conductivity, and NaH 3 times a pressed pellet's.", "In its harmonic spectrum, by frozen waves, a mode at Γ or on the zone's boundary is too soft, beside the calculation's noise, to be sure of its frequency or that it's real."]}, "run_times": {"this_property": ["Drawing of randomly displaced supercells: 16 s on 4 vCPUs (AMD EPYC).", "r²SCAN+rVV10 single point, 146 runs: from 6 s (176 atoms, 4 k-points) to 35 s (220 atoms, 6 k-points) on 16 vCPUs, summing to 42 min.", "r²SCAN DFPT permittivity and Born charges with their ground state (44 atoms, 36 k-points, further k-points of its own for the field's response): 29 s on 16 vCPUs (Intel Xeon).", "phono3py and FourPhonon, phonon Boltzmann transport with three-phonon scattering and randomly sampled four-phonon processes, after a fit of force constants to given forces (44 atoms, 105 three-phonon q-points): 74 min on 16 vCPUs (Intel Xeon).", "Together these used 31 vCPU-hours."]}}